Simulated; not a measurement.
{"formula": "Dy3GaO6", "space_group": "Cmc2_1", "property": "shifts of the vibrations at Γ with pressure", "method": {"name": "harmonic modes at Γ, from force constants by perturbation theory in r²SCAN, in cells with 2% less and more volume, with the shape and atoms relaxed", "program": "Our DFT code, with our own scripts for the modes and their slopes", "known_error": "In our tests on 14 insulators without moments, half of 62 measured slopes, all under 10 cm⁻¹ per GPa, were met within 0.4, and nine in ten within 1.1."}, "notes": ["A Grüneisen parameter is −d ln ν/d ln V, and a slope is that times the frequency over the bulk modulus, both at zero pressure and 0 K.", "In our tests, two codes' Grüneisen parameters differed by up to 0.15 for lines above 170 cm⁻¹, and mostly by up to 0.4 for those from 90 to 150, and none under 90 was compared. For a line near 90 cm⁻¹ that pressure softens fast, they were −5.9 and −4.4.", "Polar modes are taken at their transverse frequencies.", "Our tests of these vibrations against measurement had no crystal with a partly filled 4f shell in the core.", "The remaining notes are on the crystal's structure and ground state.", "Dy is calculated as trivalent, with its 4f electrons held in the core, so their moment and levels are left out. Its PAW file is pslibrary's, regenerated with an added f projector that was set by agreement with VASP.", "The gap in r²SCAN is usually too narrow, but the 4f levels that are left out, above all Pr's and Tb's, can really lie inside a wide gap, and make the real one narrower still."], "structure": {"cell": {"a": 8.828, "b": 11.065, "c": 5.399}, "sites": [["Dy", "4a", 0, 0.1023, 0], ["Dy", "8b", 0.1929, 0.3948, 0.0479], ["Ga", "4a", 0, 0.3069, 0.5787], ["O", "4a", 0, 0.284, 0.2423], ["O", "4a", 0, 0.4611, 0.7208], ["O", "8b", 0.1603, 0.0163, 0.2748], ["O", "8b", 0.158, 0.2365, 0.7567]], "relaxed_in": "r²SCAN", "starting_structure": "a measured one from the Crystallography Open Database"}, "values": {"highest_mode_slope_cm-1_per_GPa": 3.5, "highest_mode_gruneisen_parameter": 0.81, "least_gruneisen_parameter_of_modes_from_50_cm-1": 0.5, "modes": [{"frequency_cm-1": 75, "symmetry": "A2", "allowed_in": "Raman", "gruneisen_parameter": 1.1, "slope_cm-1_per_GPa": 0.5, "kinetic_energy_and_motion": "Dy 81%"}, {"frequency_cm-1": 100, "symmetry": "B1", "allowed_in": "Raman and infrared", "gruneisen_parameter": 1.7, "slope_cm-1_per_GPa": 1.1, "kinetic_energy_and_motion": "Dy 95%"}, {"frequency_cm-1": 109, "symmetry": "B1", "allowed_in": "Raman and infrared", "gruneisen_parameter": 1.6, "slope_cm-1_per_GPa": 1.1, "kinetic_energy_and_motion": "Dy 93%"}, {"frequency_cm-1": 114, "symmetry": "B2", "allowed_in": "Raman and infrared", "gruneisen_parameter": 1.9, "slope_cm-1_per_GPa": 1.4, "kinetic_energy_and_motion": "Dy 95%"}, {"frequency_cm-1": 115, "symmetry": "A1", "allowed_in": "Raman and infrared", "gruneisen_parameter": 1.6, "slope_cm-1_per_GPa": 1.1, "kinetic_energy_and_motion": "Dy 92%"}, {"frequency_cm-1": 117, "symmetry": "A2", "allowed_in": "Raman", "gruneisen_parameter": 1.2, "slope_cm-1_per_GPa": 0.9, "kinetic_energy_and_motion": "Dy 95%"}, {"frequency_cm-1": 126, "symmetry": "A1", "allowed_in": "Raman and infrared", "gruneisen_parameter": 0.5, "slope_cm-1_per_GPa": 0.4, "kinetic_energy_and_motion": "Dy 59%, Ga 35%"}, {"frequency_cm-1": 130, "symmetry": "A1", "allowed_in": "Raman and infrared", "gruneisen_parameter": 1.2, "slope_cm-1_per_GPa": 1.0, "kinetic_energy_and_motion": "Dy 95%"}, {"frequency_cm-1": 133, "symmetry": "A2", "allowed_in": "Raman", "gruneisen_parameter": 1.6, "slope_cm-1_per_GPa": 1.4, "kinetic_energy_and_motion": "Dy 90%"}, {"frequency_cm-1": 135, "symmetry": "B2", "allowed_in": "Raman and infrared", "gruneisen_parameter": 1.6, "slope_cm-1_per_GPa": 1.4, "kinetic_energy_and_motion": "Dy 94%"}, {"frequency_cm-1": 142, "symmetry": "A2", "allowed_in": "Raman", "gruneisen_parameter": 1.7, "slope_cm-1_per_GPa": 1.6, "kinetic_energy_and_motion": "Dy 77%, Ga 16%"}, {"frequency_cm-1": 161, "symmetry": "B2", "allowed_in": "Raman and infrared", "gruneisen_parameter": 0.8, "slope_cm-1_per_GPa": 0.8, "kinetic_energy_and_motion": "Dy 54%, Ga 34%"}, {"frequency_cm-1": 163, "symmetry": "B1", "allowed_in": "Raman and infrared", "gruneisen_parameter": 1.7, "slope_cm-1_per_GPa": 1.8, "kinetic_energy_and_motion": "Ga 43%, Dy 38%, O 19%; shifts GaO₄ groups"}, {"frequency_cm-1": 174, "symmetry": "A1", "allowed_in": "Raman and infrared", "gruneisen_parameter": 3.25, "slope_cm-1_per_GPa": 3.6, "kinetic_energy_and_motion": "O 56%, Ga 26%, Dy 18%; shifts GaO₄ groups"}, {"frequency_cm-1": 174, "symmetry": "A2", "allowed_in": "Raman", "gruneisen_parameter": 1.75, "slope_cm-1_per_GPa": 1.9, "kinetic_energy_and_motion": "Dy 41%, Ga 40%, O 20%"}, {"frequency_cm-1": 183, "symmetry": "B2", "allowed_in": "Raman and infrared", "gruneisen_parameter": 2.0, "slope_cm-1_per_GPa": 2.3, "kinetic_energy_and_motion": "Dy 86%"}, {"frequency_cm-1": 188, "symmetry": "B2", "allowed_in": "Raman and infrared", "gruneisen_parameter": 1.2, "slope_cm-1_per_GPa": 1.4, "kinetic_energy_and_motion": "Ga 55%, Dy 33%; shifts GaO₄ groups"}, {"frequency_cm-1": 197, "symmetry": "A1", "allowed_in": "Raman and infrared", "gruneisen_parameter": 1.26, "slope_cm-1_per_GPa": 1.6, "kinetic_energy_and_motion": "Dy 52%, Ga 31%, O 17%"}, {"frequency_cm-1": 216, "symmetry": "B1", "allowed_in": "Raman and infrared", "gruneisen_parameter": 1.13, "slope_cm-1_per_GPa": 1.6, "kinetic_energy_and_motion": "Dy 82%"}, {"frequency_cm-1": 225, "symmetry": "A1", "allowed_in": "Raman and infrared", "gruneisen_parameter": 1.25, "slope_cm-1_per_GPa": 1.8, "kinetic_energy_and_motion": "Dy 80%"}, {"frequency_cm-1": 243, "symmetry": "B2", "allowed_in": "Raman and infrared", "gruneisen_parameter": 1.38, "slope_cm-1_per_GPa": 2.2, "kinetic_energy_and_motion": "Dy 49%, Ga 32%, O 18%"}, {"frequency_cm-1": 247, "symmetry": "A1", "allowed_in": "Raman and infrared", "gruneisen_parameter": 1.91, "slope_cm-1_per_GPa": 3.0, "kinetic_energy_and_motion": "O 60%, Ga 28%; stretches Dy–O"}, {"frequency_cm-1": 248, "symmetry": "A2", "allowed_in": "Raman", "gruneisen_parameter": 2.61, "slope_cm-1_per_GPa": 4.2, "kinetic_energy_and_motion": "O 93%; turns GaO₄ groups"}, {"frequency_cm-1": 254, "symmetry": "B1", "allowed_in": "Raman and infrared", "gruneisen_parameter": 2.63, "slope_cm-1_per_GPa": 4.3, "kinetic_energy_and_motion": "O 98%; turns GaO₄ groups"}, {"frequency_cm-1": 302, "symmetry": "A2", "allowed_in": "Raman", "gruneisen_parameter": 1.55, "slope_cm-1_per_GPa": 3.0, "kinetic_energy_and_motion": "O 93%; turns GaO₄ groups"}, {"frequency_cm-1": 310, "symmetry": "A1", "allowed_in": "Raman and infrared", "gruneisen_parameter": 1.59, "slope_cm-1_per_GPa": 3.1, "kinetic_energy_and_motion": "O 89%; stretches Dy–O"}, {"frequency_cm-1": 314, "symmetry": "B1", "allowed_in": "Raman and infrared", "gruneisen_parameter": 1.49, "slope_cm-1_per_GPa": 3.0, "kinetic_energy_and_motion": "O 83%; stretches Dy–O"}, {"frequency_cm-1": 319, "symmetry": "B2", "allowed_in": "Raman and infrared", "gruneisen_parameter": 1.38, "slope_cm-1_per_GPa": 2.8, "kinetic_energy_and_motion": "O 83%; bends GaO₄ groups"}, {"frequency_cm-1": 344, "symmetry": "B1", "allowed_in": "Raman and infrared", "gruneisen_parameter": 1.77, "slope_cm-1_per_GPa": 3.9, "kinetic_energy_and_motion": "O 95%; stretches Dy–O"}, {"frequency_cm-1": 353, "symmetry": "B2", "allowed_in": "Raman and infrared", "gruneisen_parameter": 1.58, "slope_cm-1_per_GPa": 3.6, "kinetic_energy_and_motion": "O 95%; bends GaO₄ groups"}, {"frequency_cm-1": 360, "symmetry": "A1", "allowed_in": "Raman and infrared", "gruneisen_parameter": 1.4, "slope_cm-1_per_GPa": 3.2, "kinetic_energy_and_motion": "O 87%; stretches Dy–O"}, {"frequency_cm-1": 361, "symmetry": "A2", "allowed_in": "Raman", "gruneisen_parameter": 1.57, "slope_cm-1_per_GPa": 3.6, "kinetic_energy_and_motion": "O 96%; bends GaO₄ groups"}, {"frequency_cm-1": 361, "symmetry": "B2", "allowed_in": "Raman and infrared", "gruneisen_parameter": 1.9, "slope_cm-1_per_GPa": 4.4, "kinetic_energy_and_motion": "O 99%; turns GaO₄ groups"}, {"frequency_cm-1": 362, "symmetry": "B1", "allowed_in": "Raman and infrared", "gruneisen_parameter": 1.52, "slope_cm-1_per_GPa": 3.5, "kinetic_energy_and_motion": "O 98%; stretches Dy–O"}, {"frequency_cm-1": 365, "symmetry": "A1", "allowed_in": "Raman and infrared", "gruneisen_parameter": 1.71, "slope_cm-1_per_GPa": 4.0, "kinetic_energy_and_motion": "O 98%; stretches Dy–O"}, {"frequency_cm-1": 375, "symmetry": "B1", "allowed_in": "Raman and infrared", "gruneisen_parameter": 1.39, "slope_cm-1_per_GPa": 3.3, "kinetic_energy_and_motion": "O 98%; turns GaO₄ groups"}, {"frequency_cm-1": 383, "symmetry": "A2", "allowed_in": "Raman", "gruneisen_parameter": 1.86, "slope_cm-1_per_GPa": 4.6, "kinetic_energy_and_motion": "O 97%; stretches Dy–O"}, {"frequency_cm-1": 394, "symmetry": "A2", "allowed_in": "Raman", "gruneisen_parameter": 1.67, "slope_cm-1_per_GPa": 4.2, "kinetic_energy_and_motion": "O 95%; stretches Dy–O"}, {"frequency_cm-1": 407, "symmetry": "A1", "allowed_in": "Raman and infrared", "gruneisen_parameter": 1.57, "slope_cm-1_per_GPa": 4.1, "kinetic_energy_and_motion": "O 84%, Ga 16%; bends GaO₄ groups"}, {"frequency_cm-1": 423, "symmetry": "A1", "allowed_in": "Raman and infrared", "gruneisen_parameter": 1.42, "slope_cm-1_per_GPa": 3.9, "kinetic_energy_and_motion": "O 98%; stretches Dy–O"}, {"frequency_cm-1": 433, "symmetry": "A2", "allowed_in": "Raman", "gruneisen_parameter": 0.96, "slope_cm-1_per_GPa": 2.7, "kinetic_energy_and_motion": "O 98%; stretches Dy–O"}, {"frequency_cm-1": 433, "symmetry": "B1", "allowed_in": "Raman and infrared", "gruneisen_parameter": 1.64, "slope_cm-1_per_GPa": 4.5, "kinetic_energy_and_motion": "O 97%; stretches Dy–O"}, {"frequency_cm-1": 437, "symmetry": "B2", "allowed_in": "Raman and infrared", "gruneisen_parameter": 1.33, "slope_cm-1_per_GPa": 3.7, "kinetic_energy_and_motion": "O 88%; bends GaO₄ groups"}, {"frequency_cm-1": 458, "symmetry": "B2", "allowed_in": "Raman and infrared", "gruneisen_parameter": 1.5, "slope_cm-1_per_GPa": 4.4, "kinetic_energy_and_motion": "O 96%; stretches Dy–O"}, {"frequency_cm-1": 495, "symmetry": "B1", "allowed_in": "Raman and infrared", "gruneisen_parameter": 1.29, "slope_cm-1_per_GPa": 4.1, "kinetic_energy_and_motion": "O 91%; stretches Dy–O"}, {"frequency_cm-1": 529, "symmetry": "B2", "allowed_in": "Raman and infrared", "gruneisen_parameter": 1.03, "slope_cm-1_per_GPa": 3.5, "kinetic_energy_and_motion": "O 96%; stretches Dy–O"}, {"frequency_cm-1": 559, "symmetry": "A1", "allowed_in": "Raman and infrared", "gruneisen_parameter": 0.87, "slope_cm-1_per_GPa": 3.1, "kinetic_energy_and_motion": "O 92%; stretches Ga–O antisymmetrically"}, {"frequency_cm-1": 570, "symmetry": "B2", "allowed_in": "Raman and infrared", "gruneisen_parameter": 0.74, "slope_cm-1_per_GPa": 2.7, "kinetic_energy_and_motion": "O 90%; stretches Ga–O antisymmetrically"}, {"frequency_cm-1": 571, "symmetry": "A2", "allowed_in": "Raman", "gruneisen_parameter": 1.04, "slope_cm-1_per_GPa": 3.8, "kinetic_energy_and_motion": "O 93%"}, {"frequency_cm-1": 585, "symmetry": "A1", "allowed_in": "Raman and infrared", "gruneisen_parameter": 0.97, "slope_cm-1_per_GPa": 3.6, "kinetic_energy_and_motion": "O 91%; stretches Dy–O"}, {"frequency_cm-1": 593, "symmetry": "B2", "allowed_in": "Raman and infrared", "gruneisen_parameter": 1.33, "slope_cm-1_per_GPa": 5.0, "kinetic_energy_and_motion": "O 92%; stretches Dy–O"}, {"frequency_cm-1": 596, "symmetry": "B1", "allowed_in": "Raman and infrared", "gruneisen_parameter": 1.0, "slope_cm-1_per_GPa": 3.8, "kinetic_energy_and_motion": "O 95%; stretches Ga–O antisymmetrically"}, {"frequency_cm-1": 618, "symmetry": "A2", "allowed_in": "Raman", "gruneisen_parameter": 0.95, "slope_cm-1_per_GPa": 3.8, "kinetic_energy_and_motion": "O 93%; stretches Dy–O"}, {"frequency_cm-1": 623, "symmetry": "A1", "allowed_in": "Raman and infrared", "gruneisen_parameter": 1.46, "slope_cm-1_per_GPa": 5.8, "kinetic_energy_and_motion": "O 89%; stretches Ga–O antisymmetrically"}, {"frequency_cm-1": 645, "symmetry": "B2", "allowed_in": "Raman and infrared", "gruneisen_parameter": 1.15, "slope_cm-1_per_GPa": 4.8, "kinetic_energy_and_motion": "O 98%; stretches Ga–O"}, {"frequency_cm-1": 649, "symmetry": "A1", "allowed_in": "Raman and infrared", "gruneisen_parameter": 0.75, "slope_cm-1_per_GPa": 3.1, "kinetic_energy_and_motion": "O 97%; stretches Ga–O"}, {"frequency_cm-1": 677, "symmetry": "B2", "allowed_in": "Raman and infrared", "gruneisen_parameter": 0.81, "slope_cm-1_per_GPa": 3.5, "kinetic_energy_and_motion": "O 95%; stretches Ga–O"}], "bulk_modulus_GPa": 156, "percent_change_of_axes_for_1_percent_of_volume": {"a": 0.35, "b": 0.39, "c": 0.26}}, "ground_state": {"method": "r²SCAN", "program": "our DFT code", "energy_above_hull_meV_per_atom": 0, "magnetic_order_without_4f_moments": "none"}, "notes_on_the_results": {"notes": ["A separate calculation of its harmonic spectrum, by frozen waves, found no imaginary mode at its own wavevectors."]}, "run_times": {"this_property": ["Our DFT code, r²SCAN relaxation in a fixed cell, 6 runs (20 atoms, 180 k-points): from 18 s (1 step) to 40 s (5 steps) on 16 vCPUs (AMD EPYC), summing to 3.1 min.", "Our DFT code, r²SCAN DFPT Γ-point phonons with their ground state, 3 runs (20 atoms, 48 k-points): 8.6 to 12 min each on 16 vCPUs (Intel Xeon), summing to 32 min.", "Together these used 9.3 vCPU-hours."]}}